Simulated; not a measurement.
{"material": "amorphous SiO₂/largely crystalline HfO₂ with an oxide layer of 75% Nb and 25% Mo", "family": "dipole layers between amorphous silica and largely crystalline hafnia", "design": {"dopant": "Mo", "codopant": "Nb", "share": 75}, "added_cations_1e14_per_cm2": {"Mo": 1.81, "Nb": 5.44}, "method": "Learned potentials made this structure. NEP89 quenched the two films, and PET-MAD relaxed them, and then, with every mass set to 25 u, melted the middle of the stack at 5000 K, held it at 3200 K for 4.5 ps, cooled it to 1400 K in 9 ps and then to 100 K, and relaxed it. r²SCAN at 500 eV (PAW, Γ point, dipole correction) then relaxed it for up to 12 steps, towards 0.12 eV/Å. Atoms tagged 0 stayed where the potentials put them, and those tagged 2 moved as one body. The undoped stacks' and crystalline oxides' values were calculated beforehand in the DFT code, with the same PAW files. A threshold shift is the vacuum step of a blank, which is the same stack with a layer of HfO₂, less this stack's.", "check_against_measurements": "This method missed its check: for six elements, differences between mean shifts were 0.32 V off, where 0.25 was allowed and predicting no change gives 0.44. That supports a large change's direction, and not its size. The other quantities are unchecked. No measured shift was compared for Mo. No measured shift was compared for Nb.", "limits": "There is no silicon channel, gate metal or fixed charge, and the layer was put at the interface by hand. The potentials have no explicit long-range electrostatics. PET-MAD's energies favour large dipoles more than r²SCAN's do, so it probably exaggerates differences between layers. The slab's free faces can set its gap. The melt's height is fixed by an assumed volume for each oxide, which the added thickness mostly repeats.", "note": "This is one small glass. Its step scatters from glass to glass by 0.6 to 1.2 V, depending on the layer, so only the mean of many is a prediction. A state's shares are as the DFT code divides it among the atoms, and another division would give other shares.", "zero_of_the_shifts": "The blank only adds HfO₂ to HfO₂, which should shift nothing, yet its vacuum step lies 0.26 ± 0.05 V from that of the stack with no layer, for an unknown cause. So the zero of these shifts is unsure by about that much, and those from the blank were mostly more negative than the measured ones. This layer's mean shift is negative from the blank and positive from the stack with no layer, so the calculation doesn't show which way it moves a threshold.", "threshold_shift_of_all_cells_V": {"mean": -0.178, "standard_error": 0.065, "cells": 124, "mean_from_the_stack_with_no_layer": 0.084}, "r2SCAN": {"vacuum_step_hafnia_less_silica_eV": -2.446, "slab_gap_eV": 1.667, "highest_filled_state_shares": {"O": 0.95, "Si": 0.05, "Hf": 0.0, "Nb": 0.0, "Mo": 0.0}, "lowest_empty_state_shares": {"O": 0.37, "Si": 0.02, "Hf": 0.0, "Nb": 0.01, "Mo": 0.59}, "threshold_shift_V": 1.063, "largest_force_left_eV_per_angstrom": 0.083, "dopants": {"Mo": {"effective_coordination_number": 4.27, "oxygen_bond_angstrom": 1.805, "share_of_its_oxygens_on_Si": 0.33, "share_of_its_oxygens_on_Hf": 0.22}, "Nb": {"effective_coordination_number": 4.35, "oxygen_bond_angstrom": 1.899, "share_of_its_oxygens_on_Si": 0.18, "share_of_its_oxygens_on_Hf": 0.5}}, "Si_O_Si_bridges": 45, "oxygens_on_one_Si": 7, "O_O_bonds": 0}, "structure_from_the_learned_potentials": {"cell_angstrom": [10.5, 10.5, 30.0], "elements": "O O O O O O O O Si O Si O O O Si O Si O O Si O Si O O Si Si Si O O O Si O O O Si O Si O O O Si O O O O O O O O Si Si Si Si O Si O O O O Si O O Si O Si O Si O O O Si Si Hf O O Hf Hf O O O O Hf O O O O O Hf O Hf O O O O Hf O O Hf O Hf O Hf O O O O O O Hf O O O O Hf Hf Hf O Hf O O Hf O O O Hf O Hf O O O Hf Hf O O Hf O Hf O O O Hf O Hf O Nb O O O O O O O Mo O O O O O O O Nb O Nb O Nb O O Nb Nb O O O Mo", "tags": "00101010110110110010100000011110010101010110100010100010111100111010101121212222121221211112112121121212221122221211212211212212212211211112121111111111111111111111111111111", "positions_angstrom": [[5.346, 7.885, 5.548], [6.791, 5.822, 5.949], [9.341, 9.946, 9.779], [0.037, 2.566, 6.764], [1.724, 3.687, 9.906], [3.437, 4.273, 8.183], [7.393, 6.529, 11.924], [1.665, 0.792, 5.796], [2.686, 7.114, 13.526], [6.728, 10.455, 10.556], [1.586, 2.216, 6.558], [7.177, 5.077, 9.753], [1.507, 9.295, 10.58], [2.336, 8.826, 7.294], [7.973, 0.409, 9.592], [2.36, 1.444, 12.222], [7.77, 0.373, 6.397], [4.191, 5.452, 5.924], [6.521, 3.119, 11.806], [1.474, 7.513, 7.771], [5.115, 1.095, 12.013], [8.383, 5.905, 6.218], [7.542, 0.557, 7.992], [5.347, 9.317, 7.744], [9.937, 8.491, 6.008], [5.214, 8.133, 8.859], [2.143, 9.734, 5.933], [0.705, 5.553, 11.787], [1.156, 1.019, 17.439], [3.931, 8.48, 9.774], [0.759, 1.577, 12.448], [5.153, 6.782, 7.944], [8.458, 3.424, 8.083], [4.003, 3.46, 12.467], [2.932, 2.97, 8.998], [2.913, 7.292, 11.882], [5.375, 6.476, 6.347], [5.178, 5.452, 11.208], [8.534, 5.994, 7.843], [1.09, 7.423, 13.617], [9.028, 3.075, 6.585], [7.654, 1.051, 12.938], [9.796, 4.715, 9.907], [8.937, 9.77, 6.098], [9.985, 8.049, 11.616], [9.098, 7.178, 5.471], [3.725, 9.862, 5.492], [1.899, 6.135, 6.991], [8.06, 1.828, 10.41], [8.52, 4.809, 8.954], [5.428, 4.203, 12.25], [2.922, 4.879, 6.752], [5.168, 9.394, 6.116], [10.449, 7.977, 7.462], [10.416, 9.484, 10.932], [0.84, 8.941, 5.229], [6.359, 7.668, 9.908], [0.191, 2.957, 11.815], [10.447, 0.243, 11.97], [0.516, 4.223, 10.835], [6.382, 10.398, 5.683], [2.355, 1.893, 7.944], [2.548, 8.033, 10.462], [3.857, 2.245, 10.085], [6.738, 1.431, 11.506], [8.192, 1.866, 5.889], [3.824, 1.998, 11.724], [2.261, 3.598, 5.96], [1.773, 7.129, 9.327], [8.988, 4.465, 5.734], [0.012, 6.818, 12.564], [6.482, 6.225, 10.616], [3.94, 2.534, 24.346], [6.849, 1.011, 17.25], [2.651, 4.287, 24.716], [5.707, 7.796, 19.121], [1.274, 4.286, 23.246], [0.152, 9.536, 22.949], [7.932, 6.029, 22.755], [7.926, 9.531, 22.755], [1.33, 6.044, 19.263], [3.936, 9.534, 24.346], [1.059, 2.696, 19.314], [5.405, 6.035, 22.948], [5.09, 7.784, 24.767], [6.809, 4.375, 21.103], [2.678, 9.534, 22.763], [5.359, 4.5, 18.976], [3.975, 0.945, 20.799], [0.133, 4.405, 18.834], [6.423, 2.599, 19.29], [7.896, 7.782, 24.707], [6.732, 0.71, 21.026], [6.359, 3.886, 17.198], [1.273, 7.787, 23.248], [9.411, 7.767, 20.971], [2.645, 0.784, 24.718], [2.806, 9.7, 20.723], [1.795, 7.791, 21.09], [3.942, 6.034, 24.344], [3.985, 4.129, 20.466], [6.525, 4.285, 23.241], [4.503, 9.17, 19.927], [10.337, 7.786, 24.771], [5.092, 4.284, 24.768], [2.648, 7.787, 24.719], [2.772, 7.918, 16.93], [1.555, 4.278, 21.187], [9.185, 9.534, 24.339], [2.682, 6.038, 22.762], [0.154, 2.536, 22.95], [5.401, 9.536, 22.951], [4.369, 6.424, 19.665], [9.187, 2.535, 24.339], [5.312, 0.744, 19.282], [0.168, 0.748, 19.305], [5.088, 0.785, 24.77], [2.701, 2.572, 20.547], [7.895, 0.787, 24.704], [10.335, 0.785, 24.768], [0.291, 7.878, 19.549], [9.256, 4.27, 20.388], [7.898, 4.287, 24.716], [6.838, 7.796, 20.954], [6.518, 0.786, 23.238], [7.928, 2.543, 22.756], [8.144, 9.586, 20.594], [0.157, 6.037, 22.955], [10.339, 4.283, 24.77], [8.542, 10.189, 15.488], [1.271, 0.786, 23.246], [9.186, 6.033, 24.342], [1.448, 0.814, 21.052], [1.288, 4.556, 17.017], [6.521, 7.786, 23.238], [4.076, 5.036, 17.423], [2.749, 5.853, 20.688], [5.507, 8.206, 17.14], [8.301, 2.477, 15.461], [2.68, 2.532, 22.764], [8.109, 5.998, 20.607], [5.402, 2.536, 22.95], [8.001, 2.531, 20.622], [9.261, 0.838, 20.853], [7.734, 2.742, 17.295], [8.987, 2.126, 18.718], [9.301, 6.244, 13.494], [6.018, 5.014, 13.589], [5.776, 9.91, 15.362], [2.916, 0.049, 15.545], [1.493, 9.547, 19.228], [6.825, 9.628, 18.906], [7.44, 6.232, 13.755], [9.068, 4.37, 17.464], [3.673, 8.148, 14.282], [4.225, 10.49, 17.641], [7.818, 5.598, 15.548], [6.908, 7.734, 14.262], [9.407, 6.434, 18.808], [3.141, 2.879, 15.829], [2.844, 4.713, 16.111], [3.745, 2.213, 18.62], [6.958, 9.66, 16.637], [9.527, 9.5, 19.051], [8.833, 1.106, 14.328], [8.048, 7.934, 16.983], [2.887, 5.706, 14.411], [2.883, 1.299, 16.944], [3.88, 8.927, 16.039], [6.815, 5.973, 18.966], [10.306, 6.701, 16.189], [0.157, 1.574, 13.995], [8.841, 6.323, 16.895]]}, "structure_after_r2SCAN": {"cell_angstrom": [10.5, 10.5, 30.0], "elements": "O O O O O O O O Si O Si O O O Si O Si O O Si O Si O O Si Si Si O O O Si O O O Si O Si O O O Si O O O O O O O O Si Si Si Si O Si O O O O Si O O Si O Si O Si O O O Si Si Hf O O Hf Hf O O O O Hf O O O O O Hf O Hf O O O O Hf O O Hf O Hf O Hf O O O O O O Hf O O O O Hf Hf Hf O Hf O O Hf O O O Hf O Hf O O O Hf Hf O O Hf O Hf O O O Hf O Hf O Nb O O O O O O O Mo O O O O O O O Nb O Nb O Nb O O Nb Nb O O O Mo", "tags": "00101010110110110010100000011110010101010110100010100010111100111010101121212222121221211112112121121212221122221211212211212212212211211112121111111111111111111111111111111", "positions_angstrom": [[5.346, 7.885, 5.548], [6.791, 5.822, 5.949], [9.352, 10.065, 9.748], [0.037, 2.566, 6.764], [1.724, 3.72, 9.907], [3.437, 4.273, 8.183], [7.5, 6.454, 11.768], [1.665, 0.792, 5.796], [2.654, 7.419, 13.431], [6.759, 10.528, 10.588], [1.586, 2.216, 6.558], [7.117, 5.046, 9.66], [1.502, 9.406, 10.461], [2.336, 8.826, 7.294], [7.966, 0.488, 9.582], [2.397, 1.507, 12.217], [7.77, 0.373, 6.397], [4.191, 5.452, 5.924], [6.518, 3.231, 11.777], [1.474, 7.513, 7.771], [5.155, 1.195, 12.034], [8.383, 5.905, 6.218], [7.542, 0.557, 7.992], [5.347, 9.317, 7.744], [9.937, 8.491, 6.008], [5.214, 8.133, 8.859], [2.143, 9.734, 5.933], [0.68, 5.626, 11.799], [1.082, 1.551, 17.198], [3.936, 8.532, 9.74], [0.801, 1.644, 12.416], [5.153, 6.782, 7.944], [8.458, 3.424, 8.083], [4.004, 3.55, 12.445], [2.932, 2.97, 8.998], [2.883, 7.444, 11.815], [5.375, 6.476, 6.347], [5.159, 5.532, 11.15], [8.534, 5.994, 7.843], [1.049, 7.618, 13.545], [9.028, 3.075, 6.585], [7.725, 1.236, 12.891], [9.78, 4.762, 9.925], [8.937, 9.77, 6.098], [9.995, 8.13, 11.513], [9.098, 7.178, 5.471], [3.725, 9.862, 5.492], [1.899, 6.135, 6.991], [8.033, 1.934, 10.351], [8.52, 4.809, 8.954], [5.42, 4.307, 12.218], [2.922, 4.879, 6.752], [5.168, 9.394, 6.116], [10.449, 7.977, 7.462], [10.427, 9.581, 10.871], [0.84, 8.941, 5.229], [6.381, 7.698, 9.886], [0.2, 3.021, 11.808], [10.499, 0.309, 11.946], [0.525, 4.291, 10.831], [6.382, 10.398, 5.683], [2.355, 1.893, 7.944], [2.53, 8.137, 10.387], [3.876, 2.279, 10.086], [6.755, 1.54, 11.477], [8.192, 1.866, 5.889], [3.854, 2.073, 11.724], [2.261, 3.598, 5.96], [1.763, 7.158, 9.328], [8.988, 4.465, 5.734], [-0.011, 6.932, 12.516], [6.487, 6.223, 10.524], [3.909, 3.096, 24.089], [6.707, 1.543, 17.023], [2.62, 4.849, 24.459], [5.691, 8.33, 18.896], [1.243, 4.848, 22.989], [0.121, 10.098, 22.692], [7.901, 6.591, 22.498], [7.895, 10.093, 22.498], [1.342, 6.623, 18.992], [3.906, 10.096, 24.09], [0.969, 3.223, 19.097], [5.374, 6.597, 22.691], [5.06, 8.346, 24.51], [6.73, 4.962, 20.829], [2.647, 10.096, 22.506], [5.381, 5.037, 18.819], [3.933, 1.485, 20.578], [0.131, 4.978, 18.647], [6.369, 3.124, 19.086], [7.865, 8.345, 24.45], [6.694, 1.247, 20.79], [6.273, 4.386, 16.999], [1.242, 8.349, 22.991], [9.4, 8.341, 20.753], [2.614, 1.346, 24.461], [2.77, 10.247, 20.471], [1.759, 8.346, 20.844], [3.911, 6.596, 24.087], [3.917, 4.659, 20.216], [6.494, 4.848, 22.984], [4.472, 9.697, 19.708], [10.306, 8.349, 24.514], [5.062, 4.847, 24.512], [2.617, 8.349, 24.462], [2.634, 8.45, 16.759], [1.493, 4.851, 20.909], [9.154, 10.096, 24.082], [2.651, 6.6, 22.506], [0.124, 3.099, 22.693], [5.37, 10.099, 22.694], [4.41, 6.955, 19.516], [9.156, 3.098, 24.082], [5.26, 1.27, 19.053], [0.117, 1.284, 19.05], [5.057, 1.348, 24.514], [2.646, 3.102, 20.282], [7.864, 1.349, 24.447], [10.304, 1.347, 24.511], [0.263, 8.432, 19.31], [9.202, 4.772, 20.193], [7.867, 4.85, 24.46], [6.824, 8.336, 20.713], [6.487, 1.348, 22.982], [7.898, 3.105, 22.499], [8.115, 10.132, 20.356], [0.126, 6.599, 22.698], [10.308, 4.846, 24.513], [8.536, 10.563, 15.475], [1.241, 1.348, 22.989], [9.156, 6.595, 24.085], [1.408, 1.358, 20.808], [1.214, 5.003, 16.836], [6.49, 8.348, 22.981], [3.996, 5.532, 17.329], [2.729, 6.407, 20.431], [5.388, 8.694, 16.928], [8.339, 2.918, 15.278], [2.649, 3.094, 22.507], [8.099, 6.538, 20.372], [5.371, 3.099, 22.693], [7.982, 3.047, 20.369], [9.233, 1.376, 20.645], [7.662, 3.248, 17.058], [8.879, 2.552, 18.478], [9.267, 6.452, 13.486], [6.006, 5.161, 13.527], [5.747, 10.352, 15.113], [2.851, 0.517, 15.318], [1.457, 10.1, 18.982], [6.764, 10.18, 18.691], [7.383, 6.444, 13.606], [8.966, 4.86, 17.377], [3.572, 8.55, 14.129], [4.167, 10.972, 17.417], [7.655, 6.037, 15.483], [6.75, 7.969, 13.877], [9.4, 6.931, 18.672], [3.158, 3.336, 15.642], [2.82, 5.138, 15.994], [3.645, 2.685, 18.399], [6.852, 10.166, 16.455], [9.476, 10.035, 18.816], [8.874, 1.428, 14.274], [7.873, 8.417, 16.948], [2.968, 6.058, 14.314], [2.826, 1.764, 16.716], [3.779, 9.384, 15.846], [6.838, 6.518, 18.693], [10.093, 7.176, 16.05], [0.226, 1.691, 13.973], [8.647, 6.8, 16.798]]}, "run_times": ["melt and quench of 2 cells with the learned potential PET-MAD, 64 runs (173 atoms): 2,499 to 8,274 s each on 4 vCPUs (AMD EPYC, Intel Xeon).", "r²SCAN relaxation, 127 runs (173 atoms): 129 to 1,338 s each on 16 vCPUs (AMD EPYC, Intel Xeon).", "HSE06 single point, 4 runs (173 atoms): 445 to 1,099 s each on 16 vCPUs (AMD EPYC, Intel Xeon)."]}